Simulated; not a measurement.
{"formula": "Fr2CuMnCl6", "space_group": "I4/mmm", "property": "band gap", "method": {"name": "HSE06, without phonons or spin–orbit coupling, but for the values that name the coupling", "program": "dft", "known_error": "In our tests on 44 magnetic insulators of 3d metals, HSE06 missed the measured gap, mostly an edge of absorption, by 0.7 eV on average, and was usually too wide."}, "notes": ["The least direct gap is taken within one spin.", "HSE06's band edges were sought on its k-mesh, at points where the ground state's bands lie at or near their edges, and where its own levels pointed to a narrower gap. So a place that symmetry doesn't fix is usually taken from those bands, and is only rough.", "That is with the moments along c, and is only an estimate, since a magnet's band edges may be other states in the two methods.", "Coordinates of k are in the reciprocal axes of the conventional cell.", "The remaining notes are on the crystal's structure and ground state.", "Nearly all the compounds of Fr from which the hull is built are copies of like elements' compounds, so a missing competing phase is likelier than usual.", "r²SCAN binds monovalent Cu in halides too weakly against divalent Cu and the metal, by 0.3 to 0.5 eV for each Cu atom in our tests against measurement. So it makes the real CuCl, CuBr and CuI unstable, and halides with less Cu too stable.", "r²SCAN+U+rVV10 can choose the wrong magnetic order, or give one to a crystal that really has none."], "caution": "The crystal's structure or ground state is in some doubt; see the notes after the results.", "values": {"band_gap_eV": 1.8, "gap_type": "indirect", "valence_top_at": "near k = (0.22, 0, 0)", "conduction_bottom_at": "zone-boundary point k = (0.5, 0, 0.5)", "least_direct_gap_eV": 1.9, "least_direct_gap_at": "near k = (0.41, 0, 0)", "band_gap_with_spin_orbit_eV": 1.8, "sizes_of_the_largest_moments_within_atomic_spheres_μB": {"Mn": 4.34, "Cu": 0.6}}, "structure": {"cell": {"a": 7.013, "c": 10.758}, "sites": [["Fr", "4d", 0, 0.5, 0.25], ["Cu", "2a", 0, 0, 0], ["Mn", "2b", 0, 0, 0.5], ["Cl", "4e", 0, 0, 0.2796], ["Cl", "8h", 0.234, 0.234, 0]], "relaxed_in": "r²SCAN+U+rVV10 (U = 1.7 eV on Mn)", "starting_structure": "a guess, made by putting other elements into another crystal's structure, with its cell estimated from like compounds, by learned potentials and a fit to DFT's volumes"}, "ground_state": {"method": "r²SCAN+U+rVV10", "program": "dft", "energy_above_hull_meV_per_atom": 17, "band_gap_eV": 0.6, "band_gap_with_spin_orbit_eV": 0.6, "magnetic_order": "ferrimagnetic"}, "notes_on_the_results": {"notes": ["Both edges belong to the majority spin.", "Spin–orbit coupling doesn't change the gap in r²SCAN+U+rVV10 on this structure, and so is taken not to change HSE06's.", "The remaining notes are on the crystal's structure and ground state.", "The crystal's relaxation moved far from the starting structure.", "The gap depends on the magnetic order: on the k-points of the final runs in r²SCAN+U+rVV10, an order with opposed spins at +3.6 meV per Mn has a gap about 0.3 eV wider than the given order's."]}, "run_times": {"this_property": ["HSE06 single point with band energies (10 atoms, 3×3×3 k-mesh, bands at 6 k-points, spin-polarised): 17 s on 16 vCPUs (AMD EPYC)."]}}